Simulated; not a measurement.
{"formula": "WMoS4", "space_group": "Amm2", "property": "spontaneous polarisation and its reversal", "method": {"name": "r²SCAN+rVV10, with a search for a non-polar structure from which the Berry phase could be followed, at 0 K", "program": "The DFT code, with our own scripts for that search", "known_error": "In our tests on eight crystals a second program repeated the reference's energy within about 4 meV per atom, but those references all had sound paths to their crystals, and lay less than 200 meV per atom above them."}, "notes": ["The reference was relaxed with its symmetry held, and is given with its own axes, origin and order of sites.", "The values leave out spin–orbit coupling.", "The remaining notes are on the crystal's structure and ground state.", "The gap in r²SCAN+rVV10 is typically 20 to 30% too narrow, by our tests."], "caution": "Some of these results are doubtful; see the notes after them.", "values": {"spontaneous_polarisation_μC_per_cm2": null, "switching_barrier_upper_bound_meV_per_atom": null, "polar_well_depth_upper_bound_meV_per_atom": null, "ideal_switching_field_upper_bound_MV_per_cm": null, "reference_energy_above_the_crystal_meV_per_atom": 838, "reference_structure": {"space_group": "Cmmm", "cell": {"a": 6.132, "b": 13.218, "c": 2.997}, "sites": [["W", "2a", 0, 0, 0], ["Mo", "2c", 0.5, 0, 0.5], ["S", "8p", 0.2231, 0.3807, 0]]}}, "structure": {"cell": {"a": 3.179, "b": 12.642, "c": 5.488}, "sites": [["W", "2a", 0, 0, 0], ["Mo", "2b", 0.5, 0, 0.4978], ["S", "4d", 0, 0.1233, 0.3319], ["S", "4e", 0.5, 0.1231, 0.8329]], "relaxed_in": "r²SCAN+rVV10", "starting_structure": "a calculated one from the Open Quantum Materials Database"}, "ground_state": {"method": "r²SCAN+rVV10", "program": "dft", "energy_above_hull_meV_per_atom": 3, "magnetic_order": "none"}, "notes_on_the_results": {"notes": ["No polarisation or barrier is given. The reference is a non-polar structure halfway to the reversed crystal, but it has no gap, or one under 0.15 eV, in r²SCAN+rVV10 (whose gaps are usually too narrow). Each atom is taken straight to a nearby place of its kind in the reversed copy, so routes on which a group turns far, and most on which layers slide, aren't tried.", "Another reference, in space group Cmmm, lies 1102 meV per atom above the crystal. It gives no polarisation, since it has no gap, or one under 0.15 eV, in r²SCAN+rVV10 (whose gaps are usually too narrow).", "The reference lies so high that it says little of how firmly the crystal is polar, and no depth is given for the polar well.", "The remaining notes are on the crystal's structure and ground state.", "The crystal's relaxation moved far from the starting structure."]}, "run_times": {"this_property": ["r²SCAN+rVV10 relaxation, 2 runs (6 atoms, 105 k-points): 14 s (10 steps) and 21 s (14 steps) on 4 vCPUs (AMD EPYC).", "r²SCAN+rVV10 relaxation, 4 runs (6 atoms): from 8 s (288 k-points, 7 steps) to 13 s (704 k-points, 7 steps) on 16 vCPUs (AMD EPYC), summing to 42 s.", "Together these used 14 vCPU-minutes."]}}